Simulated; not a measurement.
{"film": "amorphous InGaZnO₄", "defect": "one H in an oxygen vacancy", "method": "Plane-wave PAW DFT in VASP 6.6.1, with the potentials In_d, Ga_d_GW, Zn, O and H, at 450 eV, in a periodic amorphous cell of about 72 metal atoms, made self-consistent at the one k-point (¼, ¼, ¼). Each run begins with a rough one in PBEsol, which in a charged cell gives a BRMIX warning, as it starts from neutral atoms. Every run is a single point at a structure that r²SCAN relaxed in our DFT code, in a cell that a learned potential had quenched. A defect's structure is a minimum from a search about one site. It needn't be the lowest there, nor its charge the stable one. The cell has one defect for about 100 O, and a uniform background cancels any charge. Its O are matched to the perfect film's by the least movement, which also names any vacant site, and a distance from the defect is from the nearest of that site and its H. r²SCAN and LAK are meta-GGAs, and HSE06 is a screened hybrid. A shift is a core electron's binding energy, as XPS sees it, less its element's mean in the perfect cell. An initial-state shift has no hole, and is that of the depth of r²SCAN's 1s level, for the metals too. A shift with the hole comes from the cost in total energy of taking an electron from one atom's O 1s, In 3d, Ga 2p or Zn 2p shell and out of the cell, while the valence electrons relax, without spin, and the atoms and the other core electrons are held. That cost less the 1s level's depth is set against its mean over eight O, or two atoms of that metal, drawn at random from the perfect cell, and the difference is added to the initial-state shift. A defect's cell is aligned with the perfect one on the levels of the half of the atoms that lie furthest from the defect. The atoms described are any hydroxyl's O, the nearest metal to any H on metal and, where electrons are trapped, the nearby metal or pair of metals whose spheres gain most s electrons in r²SCAN. Beside an H, those must also match the metals that hold the electrons in our DFT code. If that leaves no O or no metal, the most changed one is added, which is that within 4 Å whose 1s level the defect moves most, up or down. In, Ga and Zn count as bonded to O within 2.65, 2.35 and 2.5 Å, and to H within 2.45, 2.2 and 2.25, and H to O within 1.3.", "film's_making": "The film is modelled by 8 cubic, periodic and stoichiometric cells of 168 atoms, with no surface and no hydrogen of their own. A learned potential cooled each from a melt, at 10 K/ps from 1,900 to 700 K, at no pressure. r²SCAN relaxed the cells to zero pressure, though a cube keeps a shear stress of about 1 GPa, and aged them: it put a vacancy (neutral, and +2) or a proton at each O, or a hydride beside each metal atom, relaxed, undid that and relaxed again, and kept any form that was over 0.04 eV lower with no O–O or metal–metal bond. A wider search can still find lower ones. A sputtered or ALD film isn't made so, and its structure may differ.", "known_errors": "An initial-state shift can have the wrong sign beside a defect: in our first 450 or so defects, r²SCAN's hole added 0.4 to 1.0 eV at a hydroxyl, and took 0.3 to 1.0 eV from a metal with trapped electrons, 0.2 ± 0.1 from a hydride's metal and 0.1 ± 0.2 from an O beside a vacancy. Beside a charged defect that was alone, with no free carriers, the shifts would be roughly 0.2 eV higher for each positive charge and lower for each negative one, which can be 100% of them, and that isn't added. The few drawn atoms leave the zero of the shifts with a hole unsure by about 0.04 eV, or 8% of a shift of 0.5 eV. In five defects' cells, a cutoff of 600 eV or four k-points moved r²SCAN's shifts by at most 0.01 eV, or 2% of their mean size. Between gases, such shifts were within about 5% of those of PySCF with all electrons, though each metal had only two or three gases. No larger cell was tried, and no second code has repeated a film.", "lab_check": "Against hydroxyls' measured O 1s shifts in eight crystalline hydroxides and oxyhydroxides, r²SCAN's were 14% (0.16 eV) off on average, mostly too small, which passes our bar of 25%. LAK's and HSE06's were 12% off. In amorphous InGaZnO₄, ZnGa₂O₄ and ZnAl₂O₄, seven separations of O 1s from a metal's line, less the same in that metal's own oxide, were 92% (0.23 eV) off in r²SCAN, which misses that bar, though the sources themselves scatter by 0.1 to 0.3 eV. The shifts of metal–metal bonds in GaSe and InSe had the right sign and were 33% too small, but are too few for a test. No shift at a vacancy or a hydride was checked.", "series": "XPS shifts: single H atoms in oxygen vacancies in amorphous InGaZnO₄", "cell": {"name": "cell 6, site 132, from a later search", "atoms_with_no_defect": "In24 Ga24 Zn24 O96", "side_Å": 12.75, "film's_density_g/cm³": 5.84}, "charge": "−1", "hydrogen_is": "H on metal", "metals_about_the_vacant_site_in_the_perfect_film": "GaZn3", "atoms_within_4_Å_of_the_defect_or_described_below,_by_their_numbers_in_this_cell,_xyz_in_Å": "the vacant site: -1.59 0.17 0.88; H 167: 0.00 0.00 0.00; Zn 63: -1.55 0.63 -0.61; Zn 55: -0.11 -1.13 1.39; Zn 71: -3.19 -0.68 0.76; Ga 45: -2.39 1.70 1.64; Zn 70: 1.18 1.01 -1.27; O 137: 1.82 -0.46 1.60; O 81: -0.40 2.29 -1.28; O 93: -0.13 -2.65 0.05; O 153: 1.88 -0.75 -1.74; O 132: -1.71 -0.74 -2.00; In 20: 0.05 -1.80 -2.06; O 76: 1.82 2.14 0.22; O 98: -0.86 -1.35 3.19; Ga 34: 1.65 1.40 1.91; O 112: -2.76 1.11 3.38; O 86: 0.12 1.48 2.92; O 150: -1.47 3.26 1.13; O 134: -3.05 -2.49 -0.15; O 117: -3.12 1.87 -1.39; In 23: 3.13 -0.89 -0.01; O 75: -4.15 2.16 1.08; In 19: -2.96 -1.00 3.71; O 72: -4.37 -1.44 2.22; O 125: -4.85 -0.30 -0.36; Ga 46: 0.60 3.58 -0.25; Ga 41: -4.73 1.53 -0.54; Zn 54: 0.20 -0.02 4.31; O 82: 1.77 1.70 -3.10", "about_this_form": ["Its H is bonded as at charge +1, and metals nearby trap the two further electrons. Except in Ga-rich films with no In, such forms nearly always lie over their site's form at +1 in HSE06, even with the Fermi level at the conduction edge."], "atoms": [{"line": "O 1s of atom 86", "is": "the most changed O within 4 Å", "neighbours_(and_how_many_O_each_metal_has)": "Ga at 1.84 Å (4 O), Zn at 1.93 Å (4 O), Zn at 2.04 Å (4 O)", "from_the_defect_Å": 2.97, "in_the_perfect_film": "Ga at 1.87 Å (4 O), Zn at 1.96 Å (4 O), Zn at 2.14 Å (4 O), Ga at 2.24 Å (5 O)", "moved_from_there_Å": 0.16, "initial-state_shift_in_r²SCAN_eV": -0.28, "of_which_the_change_from_the_perfect_film_eV": -0.45, "shift_with_the_hole_eV": {"r²SCAN": -0.3, "LAK": -0.29, "HSE06": -0.34}}, {"line": "Zn 2p of atom 63", "is": "the nearest metal to an H on metal", "neighbours": "O at 1.96, 2.12 and 2.15 Å; H at 1.78 Å; nearest metal Zn at 2.51 Å", "from_the_defect_Å": 1.56, "in_the_perfect_film": "O at 1.89, 1.95, 1.99 and 1.99 Å; nearest metal Zn at 2.93 Å", "moved_from_there_Å": 0.43, "initial-state_shift_in_r²SCAN_eV": 0.79, "of_which_the_change_from_the_perfect_film_eV": 0.65, "shift_with_the_hole_eV": {"r²SCAN": 0.01, "LAK": -0.03, "HSE06": -0.01}}, {"line": "Ga 2p of atom 45", "is": "a metal with a share of the trapped electrons", "neighbours": "O at 1.87, 1.89 and 1.90 Å; nearest metal Zn at 2.63 Å", "from_the_defect_Å": 1.89, "in_the_perfect_film": "O at 1.86, 1.88, 1.92, 2.00 and 2.24 Å; nearest metal Zn at 3.06 Å", "moved_from_there_Å": 0.45, "s_electrons_gained_in_r²SCAN": 0.08, "initial-state_shift_in_r²SCAN_eV": 0.02, "of_which_the_change_from_the_perfect_film_eV": -0.08, "shift_with_the_hole_eV": {"r²SCAN": -0.47, "LAK": -0.51, "HSE06": -0.49}}], "other_atoms_within_4_Å": {"columns": "the atom (and its neighbours), its distance from the defect in Å, its initial-state shift in r²SCAN, and the change in that from the perfect film, in eV", "rows": ["Zn 55 (3 O and 1 H, was 4 O) 1.80 0.69 0.49", "Zn 71 (3 O, was 4 O) 1.82 0.84 0.65", "Zn 70 (4 O and 1 H, was 4 O) 2.01 0.38 -0.05", "O 137 (InGaZn2) 2.47 0.60 -0.11", "O 81 (InGaZn3) 2.65 0.00 -0.22", "O 93 (In2GaZn) 2.65 0.46 -0.05", "O 153 (In2Zn2, was In2Zn) 2.67 0.41 0.05", "O 132 (In2Zn) 2.73 -0.51 -0.16", "In 20 (5 O) 2.74 0.36 0.05", "O 76 (Ga2Zn) 2.82 0.15 0.05", "O 98 (InZn3) 2.86 0.16 0.08", "Ga 34 (4 O) 2.89 0.10 -0.11", "O 112 (InGa2) 2.92 -0.28 0.02", "O 150 (In2Ga, was In2Ga2) 3.11 -0.39 -0.30", "O 134 (In2GaZn) 3.20 -0.31 0.02", "O 117 (In2GaZn) 3.23 0.09 -0.28", "In 23 (5 O) 3.25 0.31 0.04", "O 75 (Ga2Zn) 3.26 -0.62 -0.09", "In 19 (5 O) 3.35 -0.12 0.03", "O 72 (In3Zn) 3.48 -0.06 -0.09", "O 125 (In2GaZn) 3.52 -0.01 -0.12", "Ga 46 (5 O, was 6 O) 3.64 0.08 0.06", "Ga 41 (4 O) 3.70 -0.28 -0.18", "Zn 54 (4 O) 3.88 -0.44 -0.13", "O 82 (GaZn3) 3.96 0.07 -0.12"]}, "initial-state_shifts_in_r²SCAN_of_the_cell's_95_O": {"mean_change_from_the_perfect_film_of_the_16_within_4_Å_eV": -0.11, "greatest_eV": {"here": 0.78, "at_the_same_sites_in_the_perfect_film": 0.78}, "number_over_+0.8_eV": {"here": 0, "at_the_same_sites_in_the_perfect_film": 0}}, "rough_addition_to_the_shifts_beside_the_defect_if_it_were_alone,_with_no_background_or_free_carriers,_as_a_point_charge_in_the_film's_calculated_static_permittivity_eV": -0.2, "mean_seconds_for_one_hole_on_16_vCPUs,_with_the_last_two_starting_from_r²SCAN's_orbitals": {"the start in PBEsol": 285, "r²SCAN": 479, "LAK": 505, "HSE06": 3187}, "run_times": ["r²SCAN ground state, with core levels and field gradients, in VASP, 2 runs (168 atoms): 497 to 1,098 s each on 16 vCPUs (AMD EPYC, Intel Xeon).", "single points with a core hole in r²SCAN, then LAK, then HSE06, in VASP, 3 runs (168 atoms): 4,081 to 4,693 s each on 16 vCPUs (AMD EPYC).", "LAK ground state, with core levels and field gradients, in VASP (168 atoms): 1,049 s on 16 vCPUs (Intel Xeon).", "HSE06 ground state, with core levels and field gradients, in VASP (168 atoms): 2,899 s on 16 vCPUs (Intel Xeon)."]}